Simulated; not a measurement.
{"formula": "SrLaGa4", "space_group": "Immm", "property": "relaxed structure and formation energy", "method": {"name": "r²SCAN", "program": "dft", "known_error": "On alloys and other crystals with few anions or none in our tests, it missed measured formation enthalpies by 0.05 eV per atom and volumes by 1.5% on average. Its competing phases and elements may have used any of our builds. Put on one zero, their energies agreed within 0.13 meV per atom in nine of ten, but about one magnetic run in fifty ended in another state."}, "notes": ["A learned potential took the relaxation's first steps, and DFT finished it. No distortion of lower symmetry was looked for, except any that an order of spins or orbitals brings, so the crystal may be unstable against one.", "The hull is built from a list of measured and predicted phases of these elements, in the same method. Most of those were relaxed by a learned potential and then loosely by DFT, which in a few left the potential's cell as it was.", "The states at the Fermi level are averaged over about 0.1 eV.", "Our list of phases has no other structure of this formula, so none was compared."], "structure": {"cell": {"a": 4.302, "b": 7.451, "c": 9.238}, "sites": [["Sr", "2a", 0, 0, 0], ["La", "2c", 0.5, 0.5, 0], ["Ga", "8l", 0, 0.3322, 0.2406]], "relaxed_in": "r²SCAN", "before_relaxation": {"source": "a calculated one from the Alexandria database", "space_group": "Immm", "cell": {"a": 4.34, "b": 7.526, "c": 9.204}, "sites": [["Sr", "2a", 0, 0, 0], ["La", "2c", 0.5, 0.5, 0], ["Ga", "8l", 0, 0.3318, 0.2378]]}}, "values": {"formation_energy_eV_per_atom": -0.698, "energy_above_hull_meV_per_atom": 13, "cohesive_energy_eV_per_atom": 3.55, "band_gap_eV": 0.0, "states_at_fermi_level_per_eV_per_atom": 0.4, "unenhanced_sommerfeld_coefficient_mJ_per_K2_per_mol_of_atoms": 0.93, "density_g_per_cm3": 5.67, "volume_Å3_per_atom": 24.68, "magnetic_order": "none", "dimensions_of_bonding": 3, "is_polar": false, "nearest_neighbours_Å": {"Ga–Ga": 2.48, "Sr–Ga": 3.33, "La–Ga": 3.34}, "neighbours": {"Sr": "12 Ga (4 at 3.33 and 8 at 3.45 Å)", "La": "12 Ga (8 at 3.34 and 4 at 3.44 Å)", "Ga": "3 Ga (2 at 2.48 and 1 at 2.50 Å), 3 Sr (1 at 3.33 and 2 at 3.45 Å) and 3 La (2 at 3.34 and 1 at 3.44 Å)"}, "lowest_mixture_of_other_formulas": [{"formula": "LaGa2", "space_group": "P6/mmm", "share_of_atoms": 0.5, "formation_energy_eV_per_atom": -0.819, "structure_is_from": "the Materials Project"}, {"formula": "SrGa2", "space_group": "P6/mmm", "share_of_atoms": 0.5, "formation_energy_eV_per_atom": -0.602, "structure_is_from": "the Materials Project"}], "energy_above_that_mixture_meV_per_atom": 13}, "notes_on_the_results": {"notes": ["The formation energy is relative to fcc Sr (ferromagnetic in r²SCAN, unlike the real metal; the moments lower that metal by about 8 meV per Sr atom), double hcp La and α-Ga.", "The relaxed crystal is itself among the listed phases, one from Alexandria.", "No lower state came from starting with parallel or opposed spins."]}, "run_times": {"relaxation_and_ground_state": ["The learned potential PET-MAD, first guess at the structure, which DFT may not use (6 atoms): 14 s on 4 vCPUs (AMD EPYC).", "r²SCAN single point, 6 runs: from 8 s (6 atoms, 256 k-points, light settings) to 20 s (12 atoms, 128 k-points, spin-polarised, light settings) on 4 vCPUs (AMD EPYC), summing to 78 s.", "r²SCAN single point, 3 runs (12 atoms, 128 k-points, spin-polarised, light settings): 6 to 11 s each on 16 vCPUs (AMD EPYC), summing to 27 s.", "r²SCAN relaxation (6 atoms, 288 k-points, 5 steps): 14 s on 4 vCPUs (AMD EPYC).", "r²SCAN single point with band energies (6 atoms, 360 k-points, bands at 244 k-points): 9 s on 16 vCPUs (AMD EPYC).", "Together these used 17 vCPU-minutes."]}}